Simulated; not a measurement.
{"formula": "Ti4FeIr3", "space_group": "I4/mmm", "property": "electric field gradients and quadrupole couplings", "method": {"name": "r²SCAN", "program": "dft", "known_error": "These runs use the DFT code's usual PAW data, as the ground state did."}, "notes": ["The gradients are for atoms at rest. Vzz is the tensor's principal value of largest size. A coupling is the size of eQVzz/h, for the isotope's tabulated quadrupole moment Q (Stone, IAEA, INDC(NDS)-0833, 2021). A site's number counts its element's sites in the structure's order.", "Spin–orbit coupling is left out, which can move the gradients at and beside Ir. In our tests it moved some heavy elements' by next to nothing, and Bi's in Bi₂Se₃ by over half.", "The remaining notes are on the crystal's structure and ground state.", "r²SCAN puts the magnetic metals Cr, Fe and Co too low in energy beside many of their compounds, so one that has been made can seem unstable, most of all where that element is among its competing phases.", "r²SCAN can give a metal moments that are too large, or that the real one lacks, and can choose the wrong order."], "caution": "Some of these results are doubtful; see the notes after them.", "values": {"sites": {"Ti": {"Vzz_1e21_V_per_m2": 0.62, "asymmetry": 0.76, "isotope": "49Ti", "quadrupole_coupling_size_MHz": 3.73, "highest_NQR_line_MHz": 0.75}, "Fe": {"Vzz_1e21_V_per_m2": -1.62, "asymmetry": 0.07}, "Ir1": {"Vzz_1e21_V_per_m2": 18.5, "asymmetry": 0.18, "Vzz_axis": "along c", "isotope": "191Ir", "quadrupole_coupling_size_MHz": 365, "highest_NQR_line_MHz": 183}, "Ir2": {"Vzz_1e21_V_per_m2": -6.92, "asymmetry": 0.95, "Vzz_axis": "along c", "isotope": "191Ir", "quadrupole_coupling_size_MHz": 137, "highest_NQR_line_MHz": 77.9}}}, "structure": {"cell": {"a": 4.352, "c": 12.334}, "sites": [["Ti", "8g", 0, 0.5, 0.1218], ["Fe", "2a", 0, 0, 0], ["Ir", "2b", 0, 0, 0.5], ["Ir", "4e", 0, 0, 0.2491]], "relaxed_in": "r²SCAN", "starting_structure": "a calculated one from the Alexandria database"}, "ground_state": {"method": "r²SCAN", "program": "dft", "energy_above_hull_meV_per_atom": 22, "magnetic_order": "antiferromagnetic", "kind_of_order_is_decided_in_this_method": false}, "notes_on_the_results": {"notes": ["By Löwdin's projections in the DFT code, Ir1's d orbitals hold 7.93 electrons, and dxy + dx²−y² − (dxz + dyz)/2 − dz² is +0.02, with z along the axis of Vzz; Ir2's d orbitals hold 8.02 electrons, and dxy + dx²−y² − (dxz + dyz)/2 − dz² is +0.01, with z along the axis of Vzz. These counts move charge from anions to cations, so they compare only between sites with like neighbours, and to about 0.03 electron. A positive imbalance makes Vzz more positive, but uneven p orbitals, which aren't counted, often outweigh it.", "The gradient at Ir1 and Ir2 is less sure than the known error says.", "At Ti and Fe, a coarser mesh of k-points may change the gradient by up to a quarter, or by 0.04 × 10²¹ V/m² where it is small.", "The gradients are those of the magnetic state, whose order, uneven filling of the orbitals or slight distortion can give a site a gradient or an asymmetry that the structure's symmetry forbids. Where it makes a site's atoms differ, the largest is given. Vzz runs from +0.55 to +0.62 at Ti. An NQR line leaves out the hyperfine field of that order, which would split it.", "Where the asymmetry is near 1, Vzz's sign and axis say little.", "The remaining notes are on the crystal's structure and ground state.", "The magnetic order is undecided, since the lowest states are too close to rank with confidence.", "In its magnetic order, a distortion strains the crystal by up to 1.7%, which is averaged out in the structure that is given."]}, "run_times": {"this_property": ["r²SCAN single point with electric field gradients (32 atoms, 224 k-points, spin-polarised): 5.5 min on 16 vCPUs (Intel Xeon).", "r²SCAN single point with electric field gradients on a coarser k-mesh as a check (32 atoms, 120 k-points, spin-polarised): 80 s on 16 vCPUs (Intel Xeon).", "r²SCAN single point (32 atoms, 256 k-points, spin-polarised): 4.4 min on 16 vCPUs (AMD EPYC).", "Together these used 3.0 vCPU-hours."]}}